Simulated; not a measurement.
{"formula": "PdTcBr6", "space_group": "C2/m", "property": "magnetic ground state among collinear orders", "method": {"name": "r²SCAN+rVV10", "program": "dft", "known_error": "On insulators without a U in our tests, it told rightly whether a magnet has a net moment or is an antiferromagnet in 124 of 135, missed measured ordered moments by 0.4 μB on average, and gave an order to 9 of 22 that really have none. Its competing phases and elements may have used any of our builds. Put on one zero, their energies agreed within 0.13 meV per atom in nine of ten, but about one magnetic run in fifty ended in another state."}, "notes": ["The moments are spins alone, and a site's is that within a sphere whose radius is about 0.4 of its atom's shortest bond. That holds only a third to three quarters of a 4d or 5d ion's spin.", "A label such as Br1 counts that element's sites, in the structure's order.", "Without a U, the gap in r²SCAN+rVV10 of a compound with moments on an open d shell can be several times too narrow."], "caution": "Some of these results are doubtful; see the notes after them.", "values": {"magnetic_order": "antiferromagnetic", "kind_of_order_is_decided_in_this_method": true, "net_moment_μB_per_formula_unit": 0.0, "site_moments_μB": {"Tc": [2.07, -2.07], "Br1": [0.09, -0.09]}, "list_of_orders": [{"order": "the ground state's order (spins opposed in half of the Tc–Tc pairs at 6.38 Å and all at 6.69 Å)", "energy_meV_per_magnetic_atom": -7.6}, {"order": "spins opposed in half of the Tc–Tc pairs at 6.38 Å and none at 6.69 Å", "energy_meV_per_magnetic_atom": -7.0}, {"order": "spins opposed in all of the Tc–Tc pairs at 6.38 Å and all at 6.69 Å", "energy_meV_per_magnetic_atom": -3.2}, {"order": "spins opposed in all of the Tc–Tc pairs at 6.38 Å and none at 6.69 Å", "energy_meV_per_magnetic_atom": -2.1}, {"order": "parallel spins", "energy_meV_per_magnetic_atom": 0}]}, "structure": {"cell": {"a": 6.623, "b": 10.904, "c": 6.686, "beta": 105.29}, "sites": [["Pd", "2a", 0, 0, 0], ["Tc", "2c", 0, 0, 0.5], ["Br", "4i", 0.3617, 0, 0.7256], ["Br", "8j", 0.1058, 0.1589, 0.2677]], "relaxed_in": "r²SCAN+rVV10", "starting_structure": "a calculated one from the Alexandria database"}, "ground_state": {"method": "r²SCAN+rVV10", "program": "dft", "energy_above_hull_meV_per_atom": 45}, "notes_on_the_results": {"notes": ["By their coarse meshes of k-points, the list's energies can be several meV off.", "Started from a learned potential's guess instead, DFT relaxes the crystal into another form, with space group C2/m and 27.50 Å³ per atom, which is 12 meV per atom lower, and which the energy above the hull doesn't count. That form is antiferromagnetic, with moments of up to 2.08 μB within atomic spheres.", "Spins are opposed in half of the Tc–Tc pairs at 6.38 Å and in all at 6.62 Å. The spins form alternating (1 1 −1) layers, 4.8 Å apart. With its spins parallel, the net moment is 3.00 μB per formula unit, which counts the spin outside the spheres too.", "This is the lowest state found from 11 collinear starts. The list's distances and energies, per Tc, are from rougher runs with fewer k-points, on the structure relaxed from parallel spins. With the two compared states relaxed and with the full k-points, this state lies 7.6 meV per Tc below parallel spins. The list leaves out further states, from −2.0 up."]}}